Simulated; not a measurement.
{"material": "amorphous SiO₂/largely crystalline HfO₂ with an oxide layer of 50% Mo and 50% Yb", "family": "dipole layers between amorphous silica and largely crystalline hafnia", "design": {"dopant": "Yb", "codopant": "Mo", "share": 50}, "added_cations_1e14_per_cm2": {"Mo": 3.63, "Yb": 3.63}, "method": "Learned potentials made this structure. NEP89 quenched the two films, and PET-MAD relaxed them, and then, with every mass set to 25 u, melted the middle of the stack at 5000 K, held it at 3200 K for 4.5 ps, cooled it to 1400 K in 9 ps and then to 100 K, and relaxed it. r²SCAN in VASP at 420 eV (PAW, Γ point, dipole correction) then relaxed it for up to 12 steps, towards 0.12 eV/Å. Atoms tagged 0 stayed where the potentials put them, and those tagged 2 moved as one body. A threshold shift is the vacuum step of a blank, which is the same stack with a layer of HfO₂, less this stack's. The learned potential is poor for open 4f shells, so it melted Lu in place of Yb, and only the DFT relaxation tells the two apart. There Yb is trivalent, with its 4f electrons held in the core, so their levels are left out of the gap. Our DFT code has no PAW file of Eu, Gd or Yb with 4f in the core, so VASP calculated these cells. The undoped ones are our DFT code's.", "check_against_measurements": "This method missed its check: for six elements, differences between mean shifts were 0.32 V off, where 0.25 was allowed and predicting no change gives 0.44. That supports a large change's direction, and not its size. The other quantities are unchecked. No measured shift was compared for Mo. No measured shift was compared for Yb.", "limits": "There is no silicon channel, gate metal or fixed charge, and the layer was put at the interface by hand. The potentials have no explicit long-range electrostatics. PET-MAD's energies favour large dipoles more than r²SCAN's do, so it probably exaggerates differences between layers. The slab's free faces can set its gap. The melt's height is fixed by an assumed volume for each oxide, which the added thickness mostly repeats.", "note": "This is one small glass. Its step scatters from glass to glass by 0.6 to 1.2 V, depending on the layer, so only the mean of many is a prediction. A state's shares are of its weight inside VASP's PAW spheres, and another division would give other shares.", "zero_of_the_shifts": "The blank only adds HfO₂ to HfO₂, which should shift nothing, yet its vacuum step lies 0.26 ± 0.05 V from that of the stack with no layer, for an unknown cause. So the zero of these shifts is unsure by about that much, and those from the blank were mostly more negative than the measured ones. This layer's mean shift is negative from the blank and positive from the stack with no layer, so the calculation doesn't show which way it moves a threshold.", "threshold_shift_of_all_cells_V": {"mean": -0.118, "standard_error": 0.078, "cells": 128, "mean_from_the_stack_with_no_layer": 0.147}, "r2SCAN": {"vacuum_step_hafnia_less_silica_eV": -1.487, "slab_gap_eV": 1.724, "highest_filled_state_shares": {"Si": 0.0, "O": 0.86, "Hf": 0.05, "Mo": 0.01, "Yb": 0.08}, "lowest_empty_state_shares": {"Si": 0.0, "O": 0.18, "Hf": 0.06, "Mo": 0.72, "Yb": 0.03}, "threshold_shift_V": 0.014, "largest_force_left_eV_per_angstrom": 0.184, "dopants": {"Mo": {"effective_coordination_number": 4.69, "oxygen_bond_angstrom": 1.842, "share_of_its_oxygens_on_Si": 0.05, "share_of_its_oxygens_on_Hf": 0.75}, "Yb": {"effective_coordination_number": 5.08, "oxygen_bond_angstrom": 2.16, "share_of_its_oxygens_on_Si": 0.23, "share_of_its_oxygens_on_Hf": 0.68}}, "Si_O_Si_bridges": 45, "oxygens_on_one_Si": 6, "O_O_bonds": 0}, "structure_from_the_learned_potentials": {"cell_angstrom": [10.5, 10.5, 30.0], "elements": "Si Si O O O O O Si O O Si O O O Si O O O Si O O Si Si O O O O Si O O O O Si O Si O Si O Si O O O O O Si O Si Si Si O O Si Si O O O O O O Si O O O O O Si O Si Si O Si O O O O Hf O Hf Hf Hf O O O O O O Hf Hf Hf O O O Hf Hf Hf O O O O O Hf O O O O Hf Hf O O Hf O Hf O O O Hf Hf O O O Hf Hf O O Hf O Hf Hf O Hf O Hf O O O O O O O O O O O O Mo O O O O Yb Mo Yb O O O O O O O O O Mo O O Mo Yb O Yb O O", "tags": "00011101010000001100100100011011000111101101111110000000010110110001011022212212211211211212211211212222111122221212121212111122212211111111222211111111111111111111111111", "positions_angstrom": [[7.484, 8.54, 6.229], [7.099, 0.85, 6.218], [1.597, 6.34, 5.887], [5.636, 0.561, 11.941], [5.343, 4.27, 12.312], [8.333, 0.255, 11.471], [4.735, 9.194, 8.896], [1.447, 7.987, 11.059], [6.748, 2.186, 5.352], [0.608, 3.766, 15.973], [2.865, 2.581, 6.354], [6.34, 3.605, 7.462], [8.898, 7.745, 6.276], [1.711, 3.65, 5.918], [1.023, 4.974, 6.529], [5.766, 0.5, 7.118], [2.803, 4.876, 12.483], [8.211, 5.244, 12.109], [5.43, 6.338, 5.993], [4.28, 2.982, 5.714], [6.856, 2.558, 10.906], [6.027, 9.98, 8.368], [9.657, 0.68, 8.048], [9.837, 3.042, 11.405], [5.428, 6.012, 7.608], [2.886, 7.628, 7.844], [1.308, 4.886, 8.131], [3.926, 3.86, 13.079], [1.469, 6.595, 10.228], [9.919, 5.189, 6.337], [6.69, 0.323, 9.54], [0.25, 5.352, 12.562], [6.574, 5.019, 8.245], [10.076, 2.051, 8.842], [5.82, 3.424, 5.921], [1.733, 3.02, 10.114], [6.874, 0.944, 10.989], [3.668, 2.293, 12.657], [1.682, 5.906, 13.05], [6.456, 7.503, 5.563], [3.558, 1.108, 10.328], [9.898, 5.075, 10.042], [7.07, 8.876, 7.777], [10.499, 8.752, 11.194], [5.786, 3.799, 10.813], [6.478, 4.914, 9.854], [9.612, 4.681, 11.608], [4.024, 0.916, 11.886], [9.093, 9.363, 10.582], [3.097, 2.569, 7.954], [2.08, 8.963, 5.758], [1.762, 10.338, 6.588], [2.645, 7.499, 6.239], [8.332, 1.097, 7.238], [2.472, 10.2, 8.032], [7.482, 9.965, 5.418], [10.321, 6.966, 8.288], [2.544, 8.857, 10.259], [4.007, 6.961, 5.55], [0.534, 5.83, 9.201], [3.465, 10.097, 12.662], [2.395, 1.121, 5.834], [9.385, 9.977, 9.121], [4.406, 3.476, 10.016], [0.201, 0.15, 6.918], [9.241, 6.435, 7.166], [7.943, 5.784, 7.858], [0.325, 2.231, 10.324], [3.154, 8.936, 8.766], [0.569, 0.908, 11.184], [3.179, 2.528, 9.567], [5.884, 4.93, 5.265], [5.616, 4.251, 22.718], [5.619, 7.752, 22.712], [8.144, 0.758, 22.912], [7.904, 9.28, 18.976], [8.141, 7.756, 22.909], [4.36, 0.751, 24.296], [5.641, 0.728, 20.594], [9.61, 4.254, 24.308], [2.89, 7.748, 22.903], [1.357, 7.75, 19.086], [4.186, 5.92, 20.832], [0.369, 0.764, 22.714], [9.545, 2.419, 20.338], [1.415, 6.016, 20.998], [4.361, 4.249, 24.301], [5.28, 4.226, 20.543], [2.741, 2.561, 19.239], [5.65, 2.503, 24.675], [6.699, 4.607, 19.077], [0.366, 4.252, 22.724], [9.61, 7.754, 24.296], [2.754, 6.014, 19.313], [0.106, 4.233, 20.57], [3.21, 2.497, 24.73], [8.561, 2.323, 17.132], [2.322, 9.386, 17.117], [0.402, 9.506, 24.658], [5.832, 9.59, 14.467], [1.778, 9.502, 23.191], [0.368, 7.75, 22.714], [2.894, 0.754, 22.905], [3.211, 9.499, 24.716], [6.806, 5.974, 21.104], [0.209, 0.804, 20.624], [9.902, 2.205, 15.799], [6.735, 2.562, 21.022], [8.46, 6.009, 24.729], [9.613, 0.755, 24.299], [5.621, 0.762, 22.716], [1.774, 2.502, 23.204], [9.352, 5.992, 21.05], [5.649, 9.502, 24.663], [4.279, 2.336, 20.53], [7.026, 6.004, 23.201], [2.4, 4.391, 16.059], [8.141, 4.255, 22.921], [1.415, 4.222, 19.091], [3.211, 6.004, 24.727], [2.702, 9.436, 19.246], [7.028, 9.506, 23.2], [1.52, 2.552, 21.064], [6.824, 9.47, 21.005], [1.72, 7.68, 16.045], [6.946, 0.619, 19.02], [4.359, 7.749, 24.291], [1.774, 5.999, 23.203], [8.463, 9.505, 24.727], [0.106, 7.772, 20.574], [0.4, 6.006, 24.675], [7.026, 2.505, 23.206], [4.21, 9.786, 20.569], [3.792, 0.594, 15.342], [9.138, 7.446, 19.124], [9.368, 0.121, 14.843], [3.821, 7.755, 19.009], [2.822, 2.637, 17.119], [3.507, 8.142, 14.944], [10.274, 7.583, 16.556], [8.462, 2.504, 24.735], [5.65, 6.003, 24.668], [0.402, 2.501, 24.678], [2.89, 4.25, 22.918], [8.011, 6.008, 19.663], [9.372, 2.657, 14.01], [1.93, 7.448, 12.514], [1.456, 9.473, 21.034], [5.326, 7.597, 12.755], [7.44, 7.11, 12.512], [2.745, 0.734, 16.649], [9.799, 1.072, 12.868], [1.126, 1.017, 15.94], [3.827, 3.993, 14.674], [2.49, 6.066, 17.167], [0.637, 8.847, 14.711], [7.992, 8.26, 10.889], [9.139, 4.659, 19.039], [9.514, 9.708, 20.139], [1.771, 6.004, 14.674], [6.792, 7.491, 19.017], [4.515, 8.885, 13.7], [8.416, 7.942, 14.288], [3.723, 0.654, 18.346], [9.419, 8.847, 15.46], [5.273, 7.808, 20.578], [3.918, 4.279, 18.978], [7.892, 2.705, 18.994], [8.461, 9.33, 17.029], [1.389, 0.835, 19.057]]}, "structure_after_r2SCAN": {"cell_angstrom": [10.5, 10.5, 30.0], "elements": "Si Si O O O O O Si O O Si O O O Si O O O Si O O Si Si O O O O Si O O O O Si O Si O Si O Si O O O O O Si O Si Si Si O O Si Si O O O O O O Si O O O O O Si O Si Si O Si O O O O Hf O Hf Hf Hf O O O O O O Hf Hf Hf O O O Hf Hf Hf O O O O O Hf O O O O Hf Hf O O Hf O Hf O O O Hf Hf O O O Hf Hf O O Hf O Hf Hf O Hf O Hf O O O O O O O O O O O O Mo O O O O Yb Mo Yb O O O O O O O O O Mo O O Mo Yb O Yb O O", "tags": "00011101010000001100100100011011000111101101111110000000010110110001011022212212211211211212211211212222111122221212121212111122212211111111222211111111111111111111111111", "positions_angstrom": [[7.484, 8.54, 6.229], [7.099, 0.85, 6.218], [1.597, 6.34, 5.887], [5.688, 0.628, 11.948], [5.431, 4.228, 12.304], [8.368, 0.268, 11.448], [4.735, 9.194, 8.896], [1.473, 7.999, 11.063], [6.748, 2.186, 5.352], [0.834, 3.8, 15.943], [2.865, 2.581, 6.354], [6.34, 3.605, 7.462], [8.898, 7.745, 6.276], [1.711, 3.65, 5.918], [1.023, 4.974, 6.529], [5.766, 0.5, 7.118], [2.901, 4.913, 12.471], [8.297, 5.254, 12.155], [5.43, 6.338, 5.993], [4.28, 2.982, 5.714], [6.936, 2.57, 10.84], [6.027, 9.98, 8.368], [9.657, 0.68, 8.048], [9.904, 3.045, 11.406], [5.428, 6.012, 7.608], [2.886, 7.628, 7.844], [1.308, 4.886, 8.131], [4.004, 3.871, 13.058], [1.493, 6.616, 10.22], [9.919, 5.189, 6.337], [6.698, 0.308, 9.542], [0.352, 5.338, 12.581], [6.574, 5.019, 8.245], [10.076, 2.051, 8.842], [5.82, 3.424, 5.921], [1.772, 3.016, 10.115], [6.92, 0.96, 10.967], [3.675, 2.314, 12.638], [1.777, 5.929, 13.06], [6.456, 7.503, 5.563], [3.602, 1.101, 10.316], [9.939, 5.088, 10.074], [7.07, 8.876, 7.777], [10.528, 8.764, 11.206], [5.844, 3.795, 10.793], [6.505, 4.933, 9.853], [9.693, 4.682, 11.644], [4.066, 0.937, 11.88], [9.127, 9.374, 10.586], [3.097, 2.569, 7.954], [2.08, 8.963, 5.758], [1.762, 10.338, 6.588], [2.645, 7.499, 6.239], [8.332, 1.097, 7.238], [2.472, 10.2, 8.032], [7.482, 9.965, 5.418], [10.321, 6.966, 8.288], [2.559, 8.872, 10.262], [4.007, 6.961, 5.55], [0.552, 5.842, 9.205], [3.545, 10.102, 12.657], [2.395, 1.121, 5.834], [9.395, 9.975, 9.116], [4.458, 3.46, 10.007], [0.201, 0.15, 6.918], [9.241, 6.435, 7.166], [7.943, 5.784, 7.858], [0.36, 2.233, 10.298], [3.154, 8.936, 8.766], [0.589, 0.888, 11.125], [3.217, 2.524, 9.562], [5.884, 4.93, 5.265], [5.909, 4.386, 22.577], [5.911, 7.887, 22.571], [8.436, 0.893, 22.772], [8.207, 9.427, 18.904], [8.434, 7.891, 22.768], [4.652, 0.886, 24.155], [5.928, 0.85, 20.471], [9.902, 4.389, 24.166], [3.182, 7.884, 22.762], [1.659, 7.885, 18.956], [4.504, 6.041, 20.704], [0.662, 0.9, 22.573], [9.86, 2.559, 20.208], [1.711, 6.15, 20.866], [4.654, 4.385, 24.16], [5.575, 4.341, 20.419], [3.044, 2.676, 19.133], [5.942, 2.639, 24.534], [6.993, 4.735, 18.988], [0.658, 4.387, 22.584], [9.902, 7.89, 24.155], [3.064, 6.14, 19.213], [0.41, 4.364, 20.432], [3.503, 2.632, 24.589], [8.89, 2.276, 17.109], [2.616, 9.49, 17.036], [0.694, 9.641, 24.518], [6.056, 9.559, 14.342], [2.071, 9.637, 23.05], [0.66, 7.886, 22.573], [3.186, 0.89, 22.764], [3.504, 9.635, 24.576], [7.124, 6.121, 20.979], [0.519, 0.946, 20.494], [10.167, 2.226, 15.72], [7.032, 2.68, 20.901], [8.753, 6.145, 24.588], [9.906, 0.891, 24.158], [5.913, 0.897, 22.575], [2.066, 2.637, 23.063], [9.654, 6.111, 20.931], [5.942, 9.638, 24.522], [4.592, 2.449, 20.395], [7.318, 6.139, 23.06], [2.595, 4.47, 16.052], [8.434, 4.39, 22.78], [1.715, 4.338, 18.964], [3.504, 6.14, 24.586], [3.021, 9.563, 19.144], [7.321, 9.641, 23.058], [1.824, 2.682, 20.934], [7.133, 9.596, 20.879], [1.953, 7.749, 16.039], [7.231, 0.743, 18.922], [4.651, 7.884, 24.15], [2.066, 6.134, 23.062], [8.755, 9.64, 24.586], [0.428, 7.922, 20.449], [0.693, 6.142, 24.534], [7.318, 2.641, 23.065], [4.527, 9.899, 20.456], [4.114, 0.667, 15.256], [9.448, 7.616, 19.064], [9.629, 0.192, 14.784], [4.116, 7.878, 18.898], [3.108, 2.722, 17.048], [3.725, 8.146, 14.92], [10.497, 7.602, 16.48], [8.754, 2.639, 24.594], [5.942, 6.138, 24.527], [0.694, 2.636, 24.537], [3.183, 4.386, 22.777], [8.324, 6.146, 19.548], [9.543, 2.716, 13.981], [1.977, 7.468, 12.51], [1.763, 9.615, 20.904], [5.411, 7.598, 12.659], [7.535, 7.126, 12.538], [3.043, 0.821, 16.55], [9.863, 1.106, 12.828], [1.445, 1.127, 15.806], [3.96, 4.026, 14.649], [2.765, 6.164, 17.113], [0.917, 8.94, 14.716], [8.033, 8.266, 10.902], [9.44, 4.808, 18.897], [9.832, 9.875, 20.015], [1.921, 6.057, 14.679], [7.119, 7.613, 18.886], [4.671, 8.901, 13.637], [8.669, 8.011, 14.21], [4.032, 0.76, 18.26], [9.677, 8.898, 15.402], [5.59, 7.927, 20.438], [4.207, 4.395, 18.881], [8.176, 2.83, 18.9], [8.77, 9.437, 16.958], [1.692, 0.962, 18.93]]}, "run_times": ["melt and quench of 2 cells with the learned potential PET-MAD, 64 runs (170 atoms): 2,215 to 4,688 s each on 4 vCPUs (AMD EPYC, Intel Xeon).", "r²SCAN relaxation in VASP, 128 runs (170 atoms): 1,305 to 7,396 s each on 16 vCPUs (AMD EPYC, Intel Xeon).", "HSE06 single point in VASP, 4 runs (170 atoms): 1,923 to 3,424 s each on 16 vCPUs (AMD EPYC, Intel Xeon)."]}